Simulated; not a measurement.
{"material": "Y(0001) on V-ended V₃Si(001) (A15 structure)", "family": "metal films on silicides and a germanide", "design": {"metal": "Y(0001)", "substrate": "V3Si(001):V"}, "interface": "Y(0001) on V-ended V₃Si(001) (A15 structure)", "metal_structure": "hcp", "model": "A clean film on a clean face, at 0 K. It is strained to a common cell with at least six of its atoms to a layer, and never to a smaller one or a multiple of that, even where the two lattices match, so it usually meets the face at many different sites. The work of adhesion is the work to part them, or twice the metal's surface energy if that is less. The contact angle follows from it by the Young–Dupré equation.", "method": "r²SCAN+rVV10 with PAW at 450 eV, in the DFT code. The learned potential PET-MAD searched for the face's reconstruction and the film's placing, and DFT relaxed the lowest that it found, with the ceramic's lower half held and the film's outer layers rigid. There is no dipole correction. Each material's crystal and surface energy, and an insulator's band edges, were calculated once beforehand, and aren't among this design's timed runs.", "check_against_measurements": {"summary": "No measurement of wetting was found for these crystals, so the values are unchecked. On insulating oxides and halides, the same method's changes were 0.73 J/m² off, against 0.84 for predicting none.", "properties": {}}, "warnings": ["This face's ending names its highest atoms, or an ionic crystal's highest cation, which needn't make up its whole outer plane."], "work_of_adhesion_J_per_m2": 2.42, "work_to_part_J_per_m2": 3.05, "work_to_part_before_sides_relax_J_per_m2": 3.25, "work_to_part_by_PET_MAD_J_per_m2": 2.67, "given_back_as_sides_relax_J_per_m2": {"film": 0.1, "ceramic": 0.1}, "contact_angle_degrees": 0, "metal_surface_energy_J_per_m2": 1.21, "ceramic_surface_energy_mean_of_both_faces_J_per_m2": 2.97, "first_layer_above_highest_ceramic_atom_angstrom": 1.81, "first_layer_to_nearest_ceramic_atom": {"Y–V": {"least_angstrom": 2.72, "mean_angstrom": 2.83, "film_atoms": 9, "film_atoms_near_the_least": 9, "near_means_within_angstrom": 0.35}, "Y–Si": {"least_angstrom": 2.91, "mean_angstrom": 3.43, "film_atoms": 9, "film_atoms_near_the_least": 5, "near_means_within_angstrom": 0.35}}, "in_the_top_angstrom_of_a_cell_of_the_bare_face": "1 V", "area_angstrom2": 109.0, "film_principal_strains": [0.0396, 0.0004], "angle_as_laid_between_film_shortest_in_plane_bond_and_face_shortest_repeat_degrees": 15.9, "k_mesh": [4, 2, 1], "crystals": ["V₃Si is indexed in Pm-3n, with a = 4.668 Å, as DFT relaxed it. It started from the Crystallography Open Database's entry 2300555, which PET-MAD relaxed first."], "structure_relaxed_by_PET_MAD": {"cell_angstrom": [[4.668, 4.668, 0.0], [-9.337, 14.005, 0.0], [0.0, 0.0, 29.488]], "elements": ["V", "V", "V", "V", "V", "V", "V", "V", "V", "V", "Si", "Si", "Si", "Si", "Si", "V", "V", "V", "V", "V", "V", "V", "V", "V", "V", "V", "V", "V", "V", "V", "Si", "Si", "Si", "Si", "Si", "V", "V", "V", "V", "V", "V", "V", "V", "V", "V", "V", "V", "V", "V", "V", "Si", "Si", "Si", "Si", "Si", "V", "V", "V", "V", "V", "V", "V", "V", "V", "V", "V", "V", "V", "V", "V", "Si", "Si", "Si", "Si", "Si", "V", "V", "V", "V", "V", "Y", "Y", "Y", "Y", "Y", "Y", "Y", "Y", "Y", "Y", "Y", "Y", "Y", "Y", "Y", "Y", "Y", "Y", "Y", "Y", "Y", "Y", "Y", "Y", "Y", "Y", "Y", "Y", "Y", "Y", "Y", "Y", "Y", "Y", "Y", "Y"], "positions_angstrom": [[-2.335, 12.852, 5.627], [-7.003, 12.852, 5.627], [2.333, 3.515, 5.627], [-2.335, 3.515, 5.627], [-2.335, 8.184, 5.627], [-2.335, 10.489, 5.628], [-2.335, 15.158, 5.628], [-7.004, 15.158, 5.628], [2.333, 5.821, 5.628], [-2.335, 5.821, 5.628], [-4.669, 9.337, 5.5], [-4.669, 14.005, 5.5], [4.667, 4.668, 5.5], [-0.001, 4.668, 5.5], [-0.001, 9.337, 5.5], [-4.67, 11.671, 6.493], [-4.67, 16.34, 6.493], [-0.001, 2.334, 6.493], [-0.001, 7.003, 6.493], [-0.001, 11.671, 6.493], [-3.498, 9.337, 7.821], [-3.498, 14.005, 7.821], [-8.166, 14.005, 7.821], [1.17, 4.668, 7.821], [1.17, 9.337, 7.821], [-1.171, 9.336, 7.821], [-5.84, 9.336, 7.821], [-5.84, 14.005, 7.821], [3.497, 4.668, 7.821], [-1.171, 4.668, 7.821], [-2.335, 11.671, 7.857], [-7.003, 11.671, 7.857], [2.334, 2.334, 7.857], [2.334, 7.002, 7.857], [-2.335, 7.002, 7.857], [-4.668, 11.671, 8.978], [-4.668, 16.34, 8.978], [0.0, 2.334, 8.978], [-0.0, 7.003, 8.978], [-4.668, 7.003, 8.978], [-2.335, 12.844, 10.151], [-7.002, 12.827, 10.18], [2.333, 3.517, 10.138], [-2.332, 3.493, 10.182], [-2.336, 8.176, 10.145], [-2.339, 10.499, 10.148], [-7.005, 10.507, 10.185], [-7.006, 15.157, 10.139], [2.329, 5.843, 10.182], [-2.333, 5.827, 10.143], [-4.662, 9.34, 10.15], [-4.674, 13.999, 10.156], [-0.004, -0.0, 10.139], [0.001, 4.672, 10.163], [-0.014, 9.333, 10.135], [-4.686, 11.664, 11.398], [-4.651, 16.336, 11.372], [-0.018, 2.339, 11.377], [0.015, 7.003, 11.389], [-4.667, 7.004, 11.359], [-3.574, 9.355, 12.564], [-3.513, 13.957, 12.481], [-8.221, 14.047, 12.455], [1.135, 4.647, 12.549], [1.162, 9.349, 12.378], [-1.104, 9.325, 12.53], [-5.797, 9.298, 12.442], [-5.81, 14.032, 12.518], [3.562, 4.627, 12.479], [-1.148, 4.708, 12.506], [-2.33, 11.637, 12.447], [-7.009, 11.67, 12.582], [2.336, 2.341, 12.411], [2.333, 6.995, 12.584], [-2.341, 7.036, 12.435], [-4.656, 11.805, 13.587], [-4.724, 16.272, 13.544], [0.054, 2.386, 13.535], [-0.038, 6.944, 13.581], [-4.659, 6.93, 13.534], [0.368, 18.692, 15.553], [-0.798, 14.578, 15.45], [2.577, 15.911, 15.378], [-2.306, 21.106, 15.38], [-3.066, 17.647, 15.341], [-4.859, 23.478, 15.563], [-1.548, 24.51, 15.356], [-7.197, 26.311, 15.348], [-3.735, 27.547, 15.4], [-0.166, 20.755, 18.262], [-1.2, 17.051, 18.272], [2.422, 18.132, 18.397], [-2.744, 23.286, 18.397], [-3.774, 19.691, 18.291], [-5.336, 25.884, 18.255], [-6.416, 22.262, 18.368], [1.426, 14.465, 18.344], [-4.331, 29.551, 18.2], [0.338, 18.616, 21.146], [-0.699, 14.985, 21.146], [2.932, 16.022, 21.146], [-2.255, 21.21, 21.146], [-3.293, 17.579, 21.146], [-4.849, 23.803, 21.146], [-1.218, 24.841, 21.146], [-7.442, 26.397, 21.146], [-3.812, 27.434, 21.146], [-0.181, 20.691, 23.988], [-1.218, 17.06, 23.988], [2.413, 18.097, 23.988], [-2.774, 23.284, 23.988], [-3.812, 19.653, 23.988], [-5.368, 25.878, 23.988], [-6.405, 22.247, 23.988], [1.376, 14.466, 23.988], [-4.33, 29.509, 23.988]]}, "structure_relaxed_by_DFT": {"cell_angstrom": [[4.668, 4.668, 0.0], [-9.337, 14.005, 0.0], [0.0, 0.0, 29.488]], "elements": ["V", "V", "V", "V", "V", "V", "V", "V", "V", "V", "Si", "Si", "Si", "Si", "Si", "V", "V", "V", "V", "V", "V", "V", "V", "V", "V", "V", "V", "V", "V", "V", "Si", "Si", "Si", "Si", "Si", "V", "V", "V", "V", "V", "V", "V", "V", "V", "V", "V", "V", "V", "V", "V", "Si", "Si", "Si", "Si", "Si", "V", "V", "V", "V", "V", "V", "V", "V", "V", "V", "V", "V", "V", "V", "V", "Si", "Si", "Si", "Si", "Si", "V", "V", "V", "V", "V", "Y", "Y", "Y", "Y", "Y", "Y", "Y", "Y", "Y", "Y", "Y", "Y", "Y", "Y", "Y", "Y", "Y", "Y", "Y", "Y", "Y", "Y", "Y", "Y", "Y", "Y", "Y", "Y", "Y", "Y", "Y", "Y", "Y", "Y", "Y", "Y"], "positions_angstrom": [[-2.335, 12.852, 5.627], [-7.003, 12.852, 5.627], [2.333, 3.515, 5.627], [-2.335, 3.515, 5.627], [-2.335, 8.184, 5.627], [-2.335, 10.489, 5.628], [-2.335, 15.158, 5.628], [-7.004, 15.158, 5.628], [2.333, 5.821, 5.628], [-2.335, 5.821, 5.628], [-4.669, 9.337, 5.5], [-4.669, 14.005, 5.5], [4.667, 4.668, 5.5], [-0.001, 4.668, 5.5], [-0.001, 9.337, 5.5], [-4.67, 11.671, 6.493], [-4.67, 16.34, 6.493], [-0.001, 2.334, 6.493], [-0.001, 7.003, 6.493], [-0.001, 11.671, 6.493], [-3.498, 9.337, 7.821], [-3.498, 14.005, 7.821], [-8.166, 14.005, 7.821], [1.17, 4.668, 7.821], [1.17, 9.337, 7.821], [-1.171, 9.336, 7.821], [-5.84, 9.336, 7.821], [-5.84, 14.005, 7.821], [3.497, 4.668, 7.821], [-1.171, 4.668, 7.821], [-2.335, 11.671, 7.857], [-7.003, 11.671, 7.857], [2.334, 2.334, 7.857], [2.334, 7.002, 7.857], [-2.335, 7.002, 7.857], [-4.668, 11.671, 8.978], [-4.668, 16.34, 8.978], [0.0, 2.334, 8.978], [0.0, 7.003, 8.978], [-4.668, 7.003, 8.978], [-2.336, 12.838, 10.13], [-7.0, 12.826, 10.155], [2.335, 3.505, 10.124], [-2.327, 3.494, 10.154], [-2.339, 8.169, 10.118], [-2.337, 10.511, 10.123], [-7.002, 10.507, 10.16], [-7.001, 15.171, 10.125], [2.338, 5.848, 10.153], [-2.33, 5.828, 10.117], [-4.658, 9.341, 10.133], [-4.673, 14.003, 10.154], [-0.001, 0.0, 10.125], [0.01, 4.665, 10.155], [-0.021, 9.338, 10.104], [-4.683, 11.64, 11.359], [-4.648, 16.37, 11.336], [-0.009, 2.304, 11.338], [0.009, 7.015, 11.349], [-4.658, 7.018, 11.314], [-3.558, 9.374, 12.528], [-3.5, 13.953, 12.492], [-8.206, 14.071, 12.434], [1.153, 4.652, 12.54], [1.166, 9.338, 12.321], [-1.118, 9.312, 12.498], [-5.795, 9.264, 12.424], [-5.814, 14.028, 12.521], [3.548, 4.618, 12.465], [-1.148, 4.713, 12.501], [-2.306, 11.628, 12.407], [-6.997, 11.67, 12.536], [2.336, 2.341, 12.387], [2.341, 6.995, 12.539], [-2.358, 7.047, 12.383], [-4.617, 11.798, 13.52], [-4.7, 16.185, 13.494], [0.041, 2.546, 13.521], [-0.061, 6.989, 13.493], [-4.655, 6.774, 13.487], [0.286, 18.643, 15.49], [-0.892, 14.65, 15.352], [2.537, 15.992, 15.294], [-2.284, 21.137, 15.294], [-3.153, 17.684, 15.266], [-4.782, 23.587, 15.509], [-1.474, 24.505, 15.305], [-7.221, 26.437, 15.236], [-3.654, 27.516, 15.252], [-0.151, 20.774, 18.175], [-1.219, 17.049, 18.203], [2.424, 18.112, 18.302], [-2.701, 23.293, 18.312], [-3.777, 19.691, 18.213], [-5.311, 25.915, 18.154], [-6.422, 22.241, 18.268], [1.391, 14.46, 18.274], [-4.319, 29.558, 18.056], [0.317, 18.603, 21.038], [-0.72, 14.972, 21.038], [2.911, 16.01, 21.038], [-2.276, 21.197, 21.038], [-3.314, 17.566, 21.038], [-4.87, 23.79, 21.038], [-1.239, 24.828, 21.038], [-7.463, 26.384, 21.038], [-3.832, 27.422, 21.038], [-0.201, 20.678, 23.88], [-1.239, 17.047, 23.88], [2.392, 18.085, 23.88], [-2.795, 23.272, 23.88], [-3.832, 19.641, 23.88], [-5.388, 25.865, 23.88], [-6.426, 22.234, 23.88], [1.355, 14.454, 23.88], [-4.351, 29.496, 23.88]]}, "work_of_adhesion_is_capped": "The calculated work to part is larger than the metal's own work of cohesion, so the work of adhesion is the latter. The work to part is the interface's, and a margin of under about 0.1 J/m² doesn't settle which would break first.", "run_times": ["search of a film's placings with PET-MAD (116 atoms): 98 s on 16 vCPUs (AMD EPYC).", "r²SCAN+rVV10 relaxation of a slab, 5 runs (36 to 116 atoms): 26 to 386 s each on 16 vCPUs (AMD EPYC)."]}